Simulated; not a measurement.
{"formula": "KNdW2O8", "space_group": "C2/m", "property": "elastic stiffness", "method": {"name": "r²SCAN, from the stresses under strains of about 1% with the atoms relaxed, at 0 K", "program": "our DFT code", "known_error": "In our tests of r²SCAN on semiconductors and insulators without moments, the bulk modulus was typically 6% from the measured one (167 crystals), and the shear modulus 4%, mostly too high (57)."}, "notes": ["The constants are the independent ones, in Voigt's notation, with x along a and y in the plane of a and b.", "The first three moduli are a polycrystal's, as Hill's means of Reuss's and Voigt's bounds, and they give the sound speeds and the Debye temperature. The hydrostatic bulk modulus is a single crystal's, in the limit of zero pressure. The minimum conductivity is Cahill's estimate of what vibrations alone would carry in the same solid fully disordered, at high temperature, and isn't the crystal's.", "An elastically stable crystal can still have unstable vibrations.", "With 4f held in the core, any softening from those electrons' order or their response to a strain is left out. In our tests on 19 such crystals of trivalent lanthanides, eight of them elements, the bulk modulus was typically 4% from the measured one.", "The values leave out spin–orbit coupling.", "The remaining notes are on the crystal's structure and ground state.", "Nd is calculated as trivalent, with its 4f electrons held in the core, so their moment and levels are left out. Its PAW file is pslibrary's, regenerated with an added f projector that was set by agreement with VASP.", "The gap in r²SCAN is usually too narrow, but the 4f levels that are left out, above all Pr's and Tb's, can really lie inside a wide gap, and make the real one narrower still.", "The ground state's values with spin–orbit coupling are our DFT code's without it, plus the changes that VASP finds in r²SCAN, since our DFT code can't add it with our PAW files that hold 4f electrons in the core."], "values": {"bulk_modulus_GPa": 98.9, "shear_modulus_GPa": 43.6, "young_modulus_GPa": 114, "poisson_ratio": 0.31, "elastically_stable": true, "elastic_constants_GPa": {"C11": 149, "C12": 75.6, "C13": 61.2, "C22": 172, "C23": 61.8, "C33": 177, "C44": 26.0, "C55": 48.9, "C66": 53.3, "C15": 12.5, "C25": 6.1, "C35": -0.8, "C46": 0.7}, "density_g_per_cm3": 6.73, "hydrostatic_bulk_modulus_GPa": 98.3, "bulk_modulus_bounds_GPa": [98.3, 99.5], "shear_modulus_bounds_GPa": [41.7, 45.6], "universal_anisotropy_index": 0.48, "bulk_over_shear_modulus": 2.27, "young_moduli_along_x_y_z_GPa": [106, 127, 144], "linear_compressibilities_along_x_y_z_per_TPa": [4.0, 2.94, 3.24], "longitudinal_sound_speed_km_per_s": 4.83, "transverse_sound_speed_km_per_s": 2.55, "mean_sound_speed_km_per_s": 2.85, "debye_temperature_K": 352, "minimum_lattice_thermal_conductivity_W_per_m_K": 0.95}, "structure": {"cell": {"a": 10.217, "b": 10.813, "c": 7.51, "beta": 126.16}, "sites": [["K", "4i", 0.1885, 0, 0.5253], ["Nd", "4g", 0, 0.1957, 0], ["W", "4h", 0, 0.3352, 0.5], ["W", "4i", 0.2996, 0, 0.0558], ["O", "4i", 0.0768, 0, 0.896], ["O", "4i", 0.4846, 0, 0.6584], ["O", "8j", 0.0453, 0.2359, 0.3553], ["O", "8j", 0.1695, 0.373, 0.0659], ["O", "8j", 0.2185, 0.3742, 0.736]], "relaxed_in": "r²SCAN", "starting_structure": "a measured one from the Crystallography Open Database"}, "ground_state": {"method": "r²SCAN", "program": "our DFT code", "energy_above_hull_meV_per_atom": 0, "magnetic_order_without_4f_moments": "none"}, "run_times": {"this_property": ["Our DFT code, r²SCAN relaxation in a fixed cell for the elastic constants, 9 runs (24 atoms, 60 k-points): from 12 s (4 steps) to 40 s (6 steps) on 16 vCPUs (AMD EPYC), summing to 4.5 min."]}}